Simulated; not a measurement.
{"formula": "LaNiRhGaP", "space_group": "P4/nmm", "property": "electric field gradients and quadrupole couplings", "method": {"name": "r²SCAN", "program": "our DFT code", "known_error": "In our tests on 74 crystals, 83 quadrupole couplings of various elements lay typically 10% from the measured ones, and within 25% four times in five, though small ones can be far off."}, "notes": ["The gradients are for atoms at rest. Vzz is the tensor's principal value of largest size. A coupling is the size of eQVzz/h, for the isotope's tabulated quadrupole moment Q (Stone, IAEA, INDC(NDS)-0833, 2021).", "The gradient at Ni is less sure than the known error says. In our repeats of gradients over 0.3 × 10²¹ V/m² that passed our other checks, our DFT code's and VASP's sizes differed by over a quarter at 17 of 48 sites of Ni and 12 of 44 of Ir, against 4% of all others."], "caution": "Some of these results are doubtful; see the notes after them.", "structure": {"origin_choice": 2, "cell": {"a": 4.106, "c": 10.092}, "sites": [["La", "2c", 0.25, 0.25, 0.2311], ["Ni", "2a", 0.75, 0.25, 0], ["Rh", "2c", 0.25, 0.25, 0.6467], ["Ga", "2b", 0.75, 0.25, 0.5], ["P", "2c", 0.25, 0.25, 0.8863]], "relaxed_in": "r²SCAN", "starting_structure": "a calculated one from the Open Quantum Materials Database"}, "values": {"sites": {"La": {"Vzz_1e21_V_per_m2": 6.68, "asymmetry": 0.0, "isotope": "139La", "quadrupole_coupling_size_MHz": 33.3, "highest_NQR_line_MHz": 7.14}, "Ni": {"Vzz_1e21_V_per_m2": 1.6, "asymmetry": 0.0, "isotope": "61Ni", "quadrupole_coupling_size_MHz": 6.29, "highest_NQR_line_MHz": 3.14}, "Rh": {"Vzz_1e21_V_per_m2": -4.9, "asymmetry": 0.0}, "Ga": {"Vzz_1e21_V_per_m2": -2.12, "asymmetry": 0.0, "Vzz_axis": "along c", "isotope": "69Ga", "quadrupole_coupling_size_MHz": 8.78, "highest_NQR_line_MHz": 4.39}, "P": {"Vzz_1e21_V_per_m2": 1.28, "asymmetry": 0.0}}}, "ground_state": {"method": "r²SCAN", "program": "our DFT code", "energy_above_hull_meV_per_atom": 74, "magnetic_order": "none"}, "notes_on_the_results": {"notes": ["By Löwdin's projections, Ga's p orbital along the axis of Vzz holds 0.75 electrons, and the two across it 0.69 each on average. These counts move charge from anions to cations, so they compare only between sites with like neighbours, and to about 0.03 electron. In our tests an imbalance of under 0.2 electron followed the gradient poorly.", "At La, Ni, Rh and P, a coarser mesh of k-points may change the gradient by up to a quarter, or by 0.04 × 10²¹ V/m² where it is small."]}, "run_times": {"this_property": ["Our DFT code, r²SCAN single point with electric field gradients, 2 runs (10 atoms): 12 s (1,152 k-points) and 24 s (2,312 k-points) on 16 vCPUs (Intel Xeon).", "Our DFT code, r²SCAN single point (10 atoms, 576 k-points): 49 s on 4 vCPUs (Intel Xeon).", "Together these used 13 vCPU-minutes."]}}